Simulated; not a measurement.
{"formula": "La17Al4Si9N33", "space_group": "F-43m", "property": "effective masses", "method": {"name": "r²SCAN without spin–orbit coupling or phonons, as the bare bands' conductivity masses, averaged over each edge's carriers at 300 K", "program": "The DFT code and BoltzTraP2 26.3.1", "known_error": "In our tests against HSE06 with spin–orbit coupling, r²SCAN's mean masses were 8% off for the electrons of 12 semiconductors and 13% off for the holes of nine, which were mostly too light."}, "notes": ["The distance to the next band is the least at one k-point, among the states within 0.1 eV of the edge.", "A density-of-states mass gives the effective density of states at 300 K, and can lie under the conductivity mass where a band isn't parabolic.", "The remaining notes are on the crystal's structure and ground state.", "The gap in r²SCAN is typically 20 to 30% too narrow, by our tests."], "values": {"electron_mass_mₑ": 1.5, "electron_density_of_states_mass_mₑ": 2.5, "effective_density_of_conduction_states_at_300_K_per_cm3": 9.6e+19, "conduction_bottom_at": "Γ", "distance_to_the_next_conduction_band_eV": 0.0, "hole_mass_mₑ": 1.3, "hole_density_of_states_mass_mₑ": 1.1, "effective_density_of_valence_states_at_300_K_per_cm3": 3e+19, "valence_top_at": "Γ", "distance_to_the_next_valence_band_eV": 0.06}, "structure": {"cell": {"a": 15.404}, "sites": [["La", "4a", 0, 0, 0], ["La", "16e", 0.8373, 0.8373, 0.8373], ["La", "24f", 0.2423, 0, 0], ["La", "24g", 0.0421, 0.25, 0.25], ["Al", "16e", 0.4294, 0.4294, 0.4294], ["Si", "4c", 0.25, 0.25, 0.25], ["Si", "16e", 0.1172, 0.1172, 0.1172], ["Si", "16e", 0.6151, 0.6151, 0.6151], ["N", "4b", 0.5, 0.5, 0.5], ["N", "16e", 0.1849, 0.1849, 0.1849], ["N", "16e", 0.6797, 0.6797, 0.6797], ["N", "48h", 0.1387, 0.1387, 0.0092], ["N", "48h", 0.1382, 0.1382, 0.5051]], "relaxed_in": "r²SCAN", "starting_structure": "a calculated one from the Materials Project"}, "ground_state": {"method": "r²SCAN", "program": "dft", "energy_above_hull_meV_per_atom": 3, "magnetic_order": "none"}, "notes_on_the_results": {"notes": ["Two bands meet at the conduction bottom, to within 5 meV."]}, "run_times": {"this_property": ["r²SCAN single point with band energies, 5 runs (63 atoms, 16 k-points): from 19 s (bands at 8 k-points) to 10 min (bands at 320 k-points) on 16 vCPUs (AMD EPYC), summing to 22 min.", "BoltzTraP2, band interpolation and Boltzmann transport (63 atoms, 12 bands, 125 irreducible k-points): 4 s on 4 vCPUs (Intel Xeon).", "Together these used 5.8 vCPU-hours."]}}